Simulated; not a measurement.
{"formula": "LaRu2", "space_group": "Fd-3m", "property": "relaxed structure and ground state", "method": {"name": "vdW-DF2", "program": "VASP 6.6.1", "in_general": "The crystal is relaxed with density functional theory in VASP, a plane-wave PAW code, using vdW-DF2, a nonlocal van der Waals functional, with spin. DFT starts from a learned potential's guess (PET-MAD or PET-OMat) where that lies near the starting structure, and from the starting structure too where the guess goes far. A few collinear magnetic orders are tried wherever a moment survives, and the relaxation keeps the starting symmetry unless such an order lowers it. All this is at 0 K, for perfectly ordered crystals, without zero-point energy, spin–orbit coupling or a Hubbard U. VASP gives the energies, forces and stresses, and our own optimiser moves the atoms and the cell, with the stress corrected for the finite cutoff."}, "values": {"volume_Å3_per_atom": 20.9, "density_g_per_cm3": 9.03, "formation_energy_eV_per_atom": -0.218, "band_gap_eV": 0.0, "magnetic_order": "none"}, "structure": {"origin_choice": 2, "cell": {"a": 7.945}, "sites": [["La", "8a", 0.125, 0.125, 0.125], ["Ru", "16d", 0.5, 0.5, 0.5]], "relaxed_in": "vdW-DF2", "starting_structure": "a measured one from the Crystallography Open Database", "before_relaxation": {"space_group": "Fd-3m", "origin_choice": 2, "cell": {"a": 7.71}, "sites": [["La", "8a", 0.125, 0.125, 0.125], ["Ru", "16d", 0.5, 0.5, 0.5]]}}, "measured": ["Measured at an unlisted temperature: a = 7.710 Å (Dewees et al., Journal of the Less-Common Metals 86, L9, 1982; COD 1523459). The relaxed volume is 9.4% larger."], "notes_on_the_results": {"notes": ["Relaxed LaRu₂: space group Fd-3m, 6 atoms in the primitive cell, 20.90 Å³ per atom, 9.03 g/cm³", "Neighbours: La has 12 Ru at 3.29 Å and 4 La at 3.44 Å. Ru has 6 Ru at 2.81 Å and 6 La at 3.29 Å [icosahedron].", "Formation energy: −0.218 eV per atom, from double hcp La (space group P6_3/mmc) and hcp Ru (space group P6_3/mmc).", "Magnetism: no moments. No lower state came from starting with parallel or opposed spins.", "Band gap (vdW-DF2): none, so it is a metal. The density of states at the Fermi level, averaged over about 0.1 eV, is 1.36 per eV per atom."]}, "run_times": {"this_calculation": ["VASP, vdW-DF2 single point, 9 runs: from 37 s (6 atoms, 6×6×6 k-mesh, light settings) to 3.6 min (12 atoms, 108 k-points, spin-polarised, light settings) on 16 vCPUs, summing to 17 min.", "The learned potential PET-OMat, finite-difference Hessian to precondition DFT's relaxation (6 atoms): 9 s on 4 vCPUs (AMD EPYC).", "VASP, vdW-DF2 relaxation (6 atoms, 6×6×6 k-mesh, 3 steps): 80 s on 16 vCPUs (AMD EPYC).", "VASP, vdW-DF2 single point with band energies (6 atoms, 7×7×7 k-mesh, bands at 45 k-points): 69 s on 16 vCPUs (AMD EPYC).", "Together these used 5.2 vCPU-hours."]}}